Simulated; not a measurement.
{"formula": "Hf2Ru3Ga", "space_group": "P4/mmm", "property": "Mössbauer parameters", "of": {"nucleus": "99Ru"}, "method": {"name": "r²SCAN", "program": "dft", "known_error": "In our tests its isomer shifts missed 11 measured ones by 0.06 mm/s on average, of a range of 1.9."}, "notes": ["The parameters are for atoms at rest. Velocities are for the γ ray of 89.4 keV. The coupling is eQVzz, for the excited level's tabulated quadrupole moment Q of +231 mb (Stone, IAEA, INDC(NDS)-0833, 2021). A site's number counts its element's sites in the structure's order.", "The isomer shift is against Ru metal, from the density at the nucleus by a straight line that is fitted to the measured shifts of 11 sites. Four of those are complex ions, which we calculated in salts of our own choice. We haven't compared this nucleus's calculated couplings with measured ones.", "Spin–orbit coupling is left out, which can move the gradients at and beside Hf. In our tests it moved some heavy elements' by next to nothing, and Bi's in Bi₂Se₃ by over half."], "structure": {"cell": {"a": 3.189, "c": 9.288}, "sites": [["Hf", "2g", 0, 0, 0.1769], ["Ru", "1c", 0.5, 0.5, 0], ["Ru", "2h", 0.5, 0.5, 0.346], ["Ga", "1b", 0, 0, 0.5]], "relaxed_in": "r²SCAN", "starting_structure": "a calculated one from the Alexandria database"}, "values": {"sites": {"Ru1": {"isomer_shift_mm_per_s": -0.08, "quadrupole_coupling_mm_per_s": 0.1, "Vzz_1e21_V_per_m2": 1.33, "asymmetry": 0, "Vzz_axis": "along c"}, "Ru2": {"isomer_shift_mm_per_s": -0.39, "quadrupole_coupling_mm_per_s": -0.56, "Vzz_1e21_V_per_m2": -7.24, "asymmetry": 0, "Vzz_axis": "along c (towards a neighbouring Ru)"}}, "mean_isomer_shift_mm_per_s": -0.28}, "ground_state": {"method": "r²SCAN", "program": "dft", "energy_above_hull_meV_per_atom": 11, "magnetic_order": "none"}, "notes_on_the_results": {"notes": ["By Löwdin's projections, Ru1's d orbitals hold 7.41 electrons, and dxy + dx²−y² − (dxz + dyz)/2 − dz² is +0.02, with z along the axis of Vzz; Ru2's d orbitals hold 7.48 electrons, and dxy + dx²−y² − (dxz + dyz)/2 − dz² is −0.10, with z along the axis of Vzz. These counts move charge from anions to cations, so they compare only between sites with like neighbours, and to about 0.03 electron. A positive imbalance makes Vzz more positive, but uneven p orbitals, which aren't counted, often outweigh it."]}, "run_times": {"this_property": ["r²SCAN single point with electric field gradients (6 atoms, 4,056 k-points): 13 s on 16 vCPUs (AMD EPYC).", "r²SCAN single point with electric field gradients (6 atoms, 1,960 k-points): 21 s on 4 vCPUs (AMD EPYC).", "r²SCAN single point (6 atoms, 968 k-points): 23 s on 4 vCPUs (AMD EPYC).", "Together these used 6.4 vCPU-minutes."]}}